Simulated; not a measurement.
{"formula": "Ba3InSe4Br", "space_group": "I4/mcm", "property": "lattice thermal conductivity", "of": {"temperature_K": 600}, "method": {"name": "the phonons' Boltzmann equation with three-phonon, four-phonon and isotope scattering, and wave-like tunnelling between branches, on forces from r²SCAN+rVV10", "program": "The DFT code, phono3py 4.13 and FourPhonon 1.3, with our own scripts for the force constants", "known_error": "In our tests near 300 K, some in PBEsol, crystals that were too anharmonic for this method or had imaginary modes came out at 0.3 to 4 times the measured value."}, "notes": ["The crystal is taken as perfectly ordered, and any mixing of its elements on one kind of site, as in a solid solution, would usually lower the conductivity, and greatly if their masses differ widely.", "An element's sites are numbered in the order in which the structure lists them.", "Wavevectors q are in the reciprocal axes of the conventional cell.", "The remaining notes are on the crystal's structure and ground state.", "The gap in r²SCAN+rVV10 is typically 20 to 30% too narrow, by our tests."], "caution": "Some of these results are doubtful; see the notes after them.", "structure": {"cell": {"a": 8.663, "c": 14.992}, "sites": [["Ba", "4a", 0, 0, 0.25], ["Ba", "8h", 0.1506, 0.6506, 0], ["In", "4b", 0, 0.5, 0.25], ["Se", "16l", 0.1614, 0.6614, 0.3578], ["Br", "4c", 0, 0, 0]], "relaxed_in": "r²SCAN+rVV10", "starting_structure": "a calculated one from the Open Quantum Materials Database"}, "values": {"conductivity_W_per_m_K": null}, "ground_state": {"method": "r²SCAN+rVV10", "program": "dft", "energy_above_hull_meV_per_atom": 0, "magnetic_order": "none"}, "notes_on_the_results": {"notes": ["The conductivity isn't settled, since at 600 K the calculated widths of its phonons are on average 14.1% of their frequencies, and we trust this perturbation theory only up to 8%. Without four-phonon scattering, whose calculated rates are unsure once they are so high, the mean width would be 7.0%. The fitted force constants give no imaginary phonon.", "The solution itself came to 0.35 W/(m K), as a mean over directions. That and the figures below may be far off, and count as no values. In our tests, crystals that were too anharmonic mostly came out at 0.4 to 0.9 times their measured conductivities, but CuI at 4 times. The force constants were fitted to the forces in 66 randomly displaced supercells, with Born charges found by perturbation theory with r²SCAN.", "By direction, the solution came to 0.35 W/(m K) in the plane of a and b, and 0.36 along c.", "The heat capacity is 1.32 MJ/(m³ K). In displacements as large as classical thermal motion's, the cubic forces are 29% of the harmonic ones. The strongest bonds set that figure, which says little of a loosely held atom. Over all the modes, most of which carry little heat, the phonons' widths are on average 14.1% of their frequencies, and would be 7.0% without four-phonon scattering. Four-phonon collisions make 32% of the scattering of those that carry the heat.", "Half of the heat is carried by phonons below 31 cm⁻¹, and nine tenths below 119, in a spectrum that reaches 257 and whose widest gap runs from 144 to 215. Half is carried by free paths of over 1.7 nm, in modes that hold 0.96% of the heat capacity. Half is carried by phonons that are faster than 1.7 km/s, and half by those that live longer than 1.2 ps. These medians follow whichever modes still carry the heat, so more scattering can raise them.", "By frequency, in steps of 25 cm⁻¹ from zero, the shares of the heat are 40, 21, 10, 12, 8, 3, 0, 0, 0 and 5%, with 1% above 250. By branch, counted from the lowest at each wavevector, the first 6 carry 18, 16, 22, 2, 2 and 1%, and the other 48 together 39%.", "These are the 8 modes with the largest shares of the heat on this mesh of 490 wavevectors, each with its number of equivalent wavevectors, its frequency, speed and lifetime, and their joint share: branch 1 at q = (1/7, 0, 0), ×4, 11 cm⁻¹, 2.0 km/s, 14 ps, 4.9%; branch 3 at q = (0, 0, 1/5), ×2, 16 cm⁻¹, 3.5 km/s, 12 ps, 4.8%; branch 3 at q = (1/7, 0, 0), ×4, 18 cm⁻¹, 3.2 km/s, 5.5 ps, 4.6%; branch 3 at q = (1/7, 0, 1/5), ×8, 25 cm⁻¹, 3.3 km/s, 2.3 ps, 3.4%; branch 3 at q = (1/7, 1/7, 0), ×4, 26 cm⁻¹, 3.2 km/s, 4.0 ps, 2.8%; branch 1 at q = (1/7, 0, 1/5), ×8, 13 cm⁻¹, 1.8 km/s, 6.8 ps, 2.8%; branch 2 at q = (1/7, 0, 1/5), ×8, 15 cm⁻¹, 2.0 km/s, 4.3 ps, 2.4%; branch 2 at q = (1/7, 0, 0), ×4, 12 cm⁻¹, 2.1 km/s, 5.8 ps, 2.1%. The modes nearest Γ also stand for the longer waves that the mesh misses, so their shares, and those of the lowest frequencies, depend on the mesh. The four-phonon rates are sampled at random, so the lifetime and share of a mode that is scattered mostly that way can be far off.", "It would be 29% higher without four-phonon scattering, the same with one isotope of each element, and the same by relaxation times. Tunnelling between modes gives 59% of it, or 0.21 W/(m K), which is left out of the shares of the heat above. Our own correction for the longest sound waves, which phono3py's mesh samples poorly, gives 5% of the conductivity. In grains of 100 nm, whose walls scatter every phonon, it is 0.34 W/(m K), or 97% as much. That includes 0.21 W/(m K) of tunnelling, which was calculated again with the walls' scattering added to the modes' widths. Of the heat in those grains, tunnelling aside, half is carried below 35 cm⁻¹ and nine tenths below 121, and the lowest three branches carry 53%. With tunnelling, the conductivity within such a grain is 0.34 W/(m K) along a, 0.34 along b and 0.35 along c. Tunnelling isn't calculated again for the mean values without four-phonon scattering and with one isotope of each element, but is held at 0.21 W/(m K).", "By the fitted force constants, the lowest optical mode at Γ is 40 cm⁻¹, moving the atoms mostly along c, with 60% of its kinetic energy on Ba (60% on Ba1) and 36% on Br; and the lowest mode of the waves that double the cell, at the zone-boundary point q = (0, 0, 1), is 14 cm⁻¹, with 56% of its kinetic energy on Br and 37% on Se. Under 40 cm⁻¹ the fit can be off by tens of cm⁻¹, and can hide a weak instability. A mode can be low because its atoms are heavy, so these shares needn't show which atom is held most loosely.", "At 600 K its phonons are strongly damped. Heat then also shifts their frequencies, which is left out, and can change the value by a third or more.", "A separate calculation of its harmonic spectrum, by frozen waves, found no imaginary mode at its own wavevectors."]}, "run_times": {"this_property": ["Drawing of randomly displaced supercells: 2 s on 4 vCPUs (AMD EPYC).", "r²SCAN+rVV10 single point, 70 runs: from 8 s (54 atoms, 2 k-points) to 36 s (90 atoms, 4 k-points) on 16 vCPUs (AMD EPYC), summing to 21 min.", "r²SCAN DFPT permittivity and Born charges with their ground state (18 atoms, 32 k-points, further k-points of its own for the field's response): 26 s on 16 vCPUs (AMD EPYC).", "phono3py and FourPhonon, phonon Boltzmann transport with three-phonon scattering and randomly sampled four-phonon processes, after a fit of force constants to given forces (18 atoms, 490 three-phonon q-points): 4.0 min on 16 vCPUs (AMD EPYC).", "Together these used 6.8 vCPU-hours."]}}